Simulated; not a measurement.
{"material": "amorphous Zr₁O₁.₂₂N₀.₅₂ on Si", "family": "amorphous insulators on silicon, germanium and other cubic channels", "design": {"channel": "Si", "host": "Zr", "guest": null, "share": 0.2, "nitrogen": 0.3}, "what": "one periodic stack of amorphous Zr₁O₁.₂₂N₀.₅₂ and Si(001), with two interfaces", "formula": "Zr42N26O61Si88", "method": "A stack is periodic, with two abrupt interfaces on Si(001), and has no native oxide, interlayer, hydrogen or fixed charge. The insulator has just enough extra anions to take the electrons of the faces' cut bonds. The insulator was melted and quenched between the faces by the learned potential PET-MAD, with every mass set to 25 u, under restraints that keep the channel whole, its back bonds free of anions, the anions apart and the film unpolarised. Then r²SCAN relaxed it for up to about eight steps at one k-point, with the channel's inner planes held, and lined up the two sides by the potentials at their atoms. The insulator's edges are medians over 6 cells of the glass alone, which PET-MAD quenched and r²SCAN relaxed. They are from PBE0 with 1/ε∞ of exact exchange, in one snapshot of PET-MAD's zero-point and 300 K vibrations. The channel's edges are HSE06's at r²SCAN's lattice, with the valence edge raised as spin–orbit coupling raises r²SCAN's. The code is our DFT code, but for the channel's lattice and spin–orbit shift and the glass's ε∞, which are VASP's.", "check_against_measurements": {"summary": "This method failed its check, against internal photoemission from one group on 12 channels and photoemission from seven groups on silicon. Between channels, a change in the insulator's conduction edge over the channel's valence edge was 0.68 eV off (root mean square), where 0.5 was allowed and predicting no change gives 0.70. A change of insulator was 0.69 eV off for electrons, against 0.64, and 0.87 for holes, against 0.92. Without silica, both were about twice as far off as predicting no change. Against internal photoemission, the conduction edges of insulators other than silica lay 0.5 eV too low on silicon, on average, and 0.5 eV too high on germanium. Barriers for holes were 0.7 eV too high on average, and Al₂O₃'s and HfO₂'s on silicon 0.9 to 2.3 eV too high. Nine of the alloy channels weren't compared, SiGe among them. The channel's gap, which the barrier for electrons subtracts, is unchecked, as are the density, the permittivity and the bonds.", "properties": {}}, "caveats": ["The potential feels no long-range field, and it sets where the ions near the interface end up, and so the interface's dipole. Melting eight pairs again in r²SCAN moved their mean barriers by up to 0.7 eV, and the standard errors leave that out.", "A stack has a gap if r²SCAN gives it over 0.3 eV at its one k-point. The others are averaged in, and the mean is unsound if they are the majority.", "By our own rule, a cell is partly crystallised if its cations' strongest Bragg peak is over half a perfect crystal's. Glassy ones have 0.15 to 0.4 of it, and some lie between.", "The hybrid's gaps of these glasses can miss those of real films by about 2 eV either way. Silica's is 9.9 eV against a measured 8.9 (Afanas'ev and Stesmans, 2000)."], "why_null": "On silicon, melts by this potential put the conduction edges of Al₂O₃, AlN and ZrO₂ 0.9 to 1.7 eV below those from internal photoemission, so such melts' barriers are left null where the cations are mostly Al or mostly Zr.", "against_photoemission": "This very pair wasn't compared. In the check's ZrO₂ on Si, the insulator's conduction edge over the channel's valence edge is 0.57 eV below the median of 3 series of measurements (whose values span 1.0 eV), and the barrier for holes is 0.30 eV above the median of 3 series of measurements (whose values span 0.6 eV). Nitrogen moves the valence edge, and this design may miss by another amount.", "this_stack": {"electron_barrier_ev": null, "hole_barrier_ev": null, "r2scan_gap_at_one_k_point_ev": 1.133}, "mean_of_all_stacks": {"electron_barrier_ev": null, "hole_barrier_ev": null, "percent_with_a_gap": 90.0}, "partly_crystallised": false, "strongest_bragg_peak_of_the_cations": 0.496, "mean_atom_of_the_channel_faces": {"bonds_to_insulator_anions": 2.0, "bonds_to_insulator_cations": 0.0, "bonds_along_the_face": 0.0, "share_with_under_four_bonds": 0.0}, "largest_force_left_ev_angstrom": 0.122, "quench_ps": 13.8, "structure_from_learned_potential": {"lattice_angstrom": [[10.88, 0.0, 0.0], [0.0, 10.88, 0.0], [0.0, 0.0, 31.022]], "sites_fractional": [["Si", 0.0147, 0.0184, 0.4336], ["Si", 0.2145, 0.2212, 0.442], ["Si", 0.0152, 0.526, 0.4462], ["Si", 0.2286, 0.7291, 0.4383], ["Si", 0.5183, 0.0128, 0.4328], ["Si", 0.7299, 0.2291, 0.4381], ["Si", 0.5069, 0.5146, 0.4425], ["Si", 0.7218, 0.7151, 0.4363], ["Si", 0.1197, 0.3779, 0.4], ["Si", 0.3669, 0.1259, 0.3964], ["Si", 0.1258, 0.8734, 0.3936], ["Si", 0.3707, 0.6194, 0.3956], ["Si", 0.6188, 0.3762, 0.3976], ["Si", 0.8752, 0.1307, 0.3927], ["Si", 0.6269, 0.8676, 0.3931], ["Si", 0.8762, 0.6191, 0.3959], ["Si", 0.0011, 0.2568, 0.3513], ["Si", 0.2506, 0.998, 0.3506], ["Si", 0.9971, 0.7489, 0.3512], ["Si", 0.247, 0.4949, 0.3522], ["Si", 0.4969, 0.25, 0.3522], ["Si", 0.7511, 0.9992, 0.3505], ["Si", 0.4949, 0.7464, 0.3509], ["Si", 0.749, 0.4956, 0.3521], ["Si", 0.125, 0.125, 0.3069], ["Si", 0.375, 0.375, 0.3069], ["Si", 0.125, 0.625, 0.3069], ["Si", 0.375, 0.875, 0.3069], ["Si", 0.625, 0.125, 0.3069], ["Si", 0.875, 0.375, 0.3069], ["Si", 0.625, 0.625, 0.3069], ["Si", 0.875, 0.875, 0.3069], ["Si", 0.0, 0.0, 0.263], ["Si", 0.25, 0.25, 0.263], ["Si", 0.0, 0.5, 0.263], ["Si", 0.25, 0.75, 0.263], ["Si", 0.5, 0.0, 0.263], ["Si", 0.75, 0.25, 0.263], ["Si", 0.5, 0.5, 0.263], ["Si", 0.75, 0.75, 0.263], ["Si", 0.125, 0.375, 0.2192], ["Si", 0.375, 0.125, 0.2192], ["Si", 0.125, 0.875, 0.2192], ["Si", 0.375, 0.625, 0.2192], ["Si", 0.625, 0.375, 0.2192], ["Si", 0.875, 0.125, 0.2192], ["Si", 0.625, 0.875, 0.2192], ["Si", 0.875, 0.625, 0.2192], ["Si", 0.0, 0.25, 0.1754], ["Si", 0.25, 0.0, 0.1754], ["Si", 0.0, 0.75, 0.1754], ["Si", 0.25, 0.5, 0.1754], ["Si", 0.5, 0.25, 0.1754], ["Si", 0.75, 0.0, 0.1754], ["Si", 0.5, 0.75, 0.1754], ["Si", 0.75, 0.5, 0.1754], ["Si", 0.125, 0.125, 0.1315], ["Si", 0.375, 0.375, 0.1315], ["Si", 0.125, 0.625, 0.1315], ["Si", 0.375, 0.875, 0.1315], ["Si", 0.625, 0.125, 0.1315], ["Si", 0.875, 0.375, 0.1315], ["Si", 0.625, 0.625, 0.1315], ["Si", 0.875, 0.875, 0.1315], ["Si", 0.001, 0.0069, 0.0872], ["Si", 0.2497, 0.2546, 0.0862], ["Si", 0.0005, 0.5009, 0.0908], ["Si", 0.2515, 0.7542, 0.086], ["Si", 0.5088, 0.996, 0.0888], ["Si", 0.7481, 0.2498, 0.0855], ["Si", 0.4929, 0.5085, 0.0846], ["Si", 0.7481, 0.7497, 0.0888], ["Si", 0.1214, 0.392, 0.0431], ["Si", 0.394, 0.1312, 0.048], ["Si", 0.1381, 0.8951, 0.0439], ["Si", 0.3691, 0.6381, 0.0353], ["Si", 0.6253, 0.3858, 0.0431], ["Si", 0.8819, 0.1292, 0.0398], ["Si", 0.634, 0.8749, 0.0425], ["Si", 0.8841, 0.6312, 0.0488], ["Si", 0.9768, 0.2899, 0.9984], ["Si", 0.2862, 0.0083, 0.001], ["Si", 0.0049, 0.7662, 0.008], ["Si", 0.1962, 0.5549, 0.9952], ["Si", 0.4883, 0.2723, 0.0002], ["Si", 0.7952, 0.9647, 0.9998], ["Si", 0.4824, 0.7924, 0.9942], ["Si", 0.7752, 0.4968, 0.0047], ["N", 0.2141, 0.7231, 0.6908], ["Zr", 0.3747, 0.0914, 0.5948], ["Zr", 0.3059, 0.6075, 0.6028], ["O", 0.3019, 0.789, 0.4789], ["Zr", 0.8917, 0.0853, 0.5945], ["Zr", 0.5904, 0.5923, 0.6758], ["O", 0.2972, 0.7831, 0.5782], ["N", 0.759, 0.9993, 0.5463], ["O", 0.9706, 0.2373, 0.7521], ["Zr", 0.0924, 0.5786, 0.808], ["Zr", 0.1806, 0.6493, 0.8976], ["O", 0.4538, 0.6967, 0.6409], ["O", 0.9002, 0.8583, 0.9858], ["O", 0.624, 0.1182, 0.4488], ["N", 0.6811, 0.272, 0.8606], ["N", 0.2036, 0.1813, 0.7869], ["O", 0.3189, 0.2935, 0.892], ["O", 0.4434, 0.4569, 0.4856], ["O", 0.7299, 0.5784, 0.964], ["Zr", 0.8194, 0.6505, 0.7436], ["Zr", 0.8683, 0.3549, 0.6347], ["O", 0.5471, 0.7724, 0.9458], ["Zr", 0.8253, 0.35, 0.7365], ["Zr", 0.3466, 0.3806, 0.5351], ["O", 0.9807, 0.7168, 0.7783], ["O", 0.4568, 0.4713, 0.6985], ["N", 0.2337, 0.5241, 0.549], ["O", 0.5649, 0.4863, 0.8916], ["Zr", 0.5987, 0.3426, 0.5954], ["N", 0.2555, 0.9797, 0.6327], ["Zr", 0.6206, 0.1121, 0.6791], ["N", 0.2249, 0.2269, 0.6922], ["O", 0.2318, 0.5247, 0.8547], ["N", 0.0333, 0.6829, 0.8621], ["Zr", 0.3157, 0.5914, 0.7304], ["N", 0.7379, 0.9952, 0.6382], ["Zr", 0.0676, 0.5911, 0.6695], ["O", 0.5673, 0.4965, 0.8009], ["O", 0.2528, 0.9593, 0.7176], ["O", 0.1004, 0.6752, 0.9773], ["Zr", 0.6143, 0.1034, 0.5209], ["O", 0.5098, 0.2457, 0.5436], ["O", 0.2326, 0.4937, 0.6527], ["O", 0.7148, 0.9943, 0.726], ["Zr", 0.0533, 0.5738, 0.5489], ["N", 0.4552, 0.2564, 0.8188], ["O", 0.558, 0.052, 0.8713], ["Zr", 0.3543, 0.8494, 0.6702], ["O", 0.5418, 0.2353, 0.9529], ["O", 0.2586, 0.2667, 0.4913], ["N", 0.958, 0.4844, 0.4955], ["O", 0.1233, 0.6319, 0.4569], ["O", 0.1108, 0.6702, 0.6114], ["O", 0.5328, 0.7417, 0.5482], ["N", 0.6152, 0.6178, 0.4594], ["Zr", 0.6232, 0.9317, 0.9122], ["Zr", 0.1338, 0.1418, 0.5299], ["O", 0.8678, 0.3887, 0.9877], ["Zr", 0.6011, 0.1493, 0.8168], ["O", 0.1227, 0.5241, 0.7319], ["N", 0.455, 0.95, 0.7861], ["O", 0.6847, 0.4639, 0.5446], ["Zr", 0.1233, 0.8756, 0.5892], ["Zr", 0.1134, 0.8142, 0.7394], ["O", 0.2122, 0.4985, 0.9462], ["N", 0.0044, 0.9817, 0.7247], ["O", 0.7555, 0.2488, 0.4901], ["Zr", 0.1441, 0.3289, 0.7423], ["Zr", 0.3487, 0.0901, 0.7534], ["O", 0.499, 0.9549, 0.6889], ["O", 0.9797, 0.228, 0.5475], ["Zr", 0.6681, 0.6392, 0.5253], ["O", 0.7756, 0.751, 0.5661], ["Zr", 0.2735, 0.338, 0.8269], ["N", 0.7334, 0.7682, 0.7831], ["Zr", 0.5927, 0.8555, 0.746], ["Zr", 0.5067, 0.3761, 0.7579], ["O", 0.9262, 0.9392, 0.4648], ["Zr", 0.6622, 0.8897, 0.5885], ["Zr", 0.7158, 0.4393, 0.8299], ["O", 0.4954, 0.9771, 0.4841], ["O", 0.2471, 0.1043, 0.9633], ["Zr", 0.3232, 0.3238, 0.6443], ["N", 0.3194, 0.4191, 0.767], ["O", 0.7092, 0.7467, 0.6927], ["O", 0.3819, 0.9019, 0.9821], ["O", 0.6925, 0.2917, 0.7768], ["N", 0.2634, 0.2463, 0.5848], ["N", 0.0208, 0.9968, 0.5523], ["N", 0.1107, 0.1147, 0.4617], ["Zr", 0.6697, 0.6356, 0.9085], ["O", 0.8593, 0.4903, 0.7833], ["O", 0.7886, 0.5777, 0.8649], ["Zr", 0.8558, 0.9052, 0.6839], ["O", 0.678, 0.472, 0.6362], ["O", 0.0333, 0.7582, 0.5402], ["O", 0.0951, 0.3918, 0.8075], ["O", 0.4698, 0.7156, 0.726], ["N", 0.5152, 0.9899, 0.5669], ["O", 0.1631, 0.9323, 0.7963], ["Zr", 0.3112, 0.8413, 0.817], ["Zr", 0.1146, 0.0666, 0.6719], ["N", 0.9925, 0.9422, 0.636], ["N", 0.2437, 0.6993, 0.7816], ["O", 0.7451, 0.2567, 0.6871], ["O", 0.7787, 0.7541, 0.484], ["O", 0.9293, 0.4554, 0.6893], ["N", 0.7292, 0.8121, 0.8835], ["O", 0.2695, 0.0049, 0.5433], ["O", 0.2969, 0.7826, 0.8776], ["O", 0.6939, 0.5101, 0.7238], ["O", 0.9798, 0.1973, 0.6426], ["Zr", 0.8657, 0.7921, 0.8354], ["O", 0.7271, 0.0099, 0.9563], ["Zr", 0.394, 0.8612, 0.5281], ["Zr", 0.0295, 0.0676, 0.7835], ["Zr", 0.2314, 0.285, 0.948], ["O", 0.3586, 0.3447, 0.9897], ["O", 0.4283, 0.4513, 0.5962], ["O", 0.5042, 0.185, 0.7339], ["Zr", 0.8928, 0.8693, 0.5216], ["Zr", 0.8553, 0.3639, 0.5342], ["N", 0.9436, 0.4634, 0.5889], ["Zr", 0.5249, 0.3064, 0.8928], ["N", 0.4888, 0.2135, 0.637], ["N", 0.762, 0.2514, 0.5901], ["O", 0.9179, 0.9682, 0.822], ["O", 0.9544, 0.7307, 0.6971], ["O", 0.0483, 0.2665, 0.9532]]}, "structure_after_r2scan": {"lattice_angstrom": [[10.88, 0.0, 0.0], [0.0, 10.88, 0.0], [0.0, 0.0, 31.022]], "sites_fractional": [["Si", 0.0134, 0.0142, 0.4332], ["Si", 0.2128, 0.2171, 0.4417], ["Si", 0.0126, 0.5221, 0.4457], ["Si", 0.2268, 0.725, 0.4375], ["Si", 0.5156, 0.0106, 0.4327], ["Si", 0.728, 0.2244, 0.4373], ["Si", 0.5065, 0.5107, 0.4418], ["Si", 0.72, 0.7126, 0.4357], ["Si", 0.1187, 0.3745, 0.4002], ["Si", 0.3657, 0.1244, 0.3964], ["Si", 0.1251, 0.8708, 0.3936], ["Si", 0.37, 0.617, 0.3955], ["Si", 0.6191, 0.3732, 0.3974], ["Si", 0.8743, 0.1274, 0.3926], ["Si", 0.625, 0.8661, 0.3933], ["Si", 0.8747, 0.618, 0.3957], ["Si", 0.9998, 0.2547, 0.3511], ["Si", 0.2493, 0.9966, 0.3504], ["Si", 0.9963, 0.7473, 0.3509], ["Si", 0.2455, 0.4933, 0.3519], ["Si", 0.4964, 0.2483, 0.3519], ["Si", 0.7491, 0.9976, 0.3503], ["Si", 0.4938, 0.7448, 0.3507], ["Si", 0.7482, 0.4946, 0.3517], ["Si", 0.125, 0.125, 0.3069], ["Si", 0.375, 0.375, 0.3069], ["Si", 0.125, 0.625, 0.3069], ["Si", 0.375, 0.875, 0.3069], ["Si", 0.625, 0.125, 0.3069], ["Si", 0.875, 0.375, 0.3069], ["Si", 0.625, 0.625, 0.3069], ["Si", 0.875, 0.875, 0.3069], ["Si", 0.0, 0.0, 0.263], ["Si", 0.25, 0.25, 0.263], ["Si", 0.0, 0.5, 0.263], ["Si", 0.25, 0.75, 0.263], ["Si", 0.5, 0.0, 0.263], ["Si", 0.75, 0.25, 0.263], ["Si", 0.5, 0.5, 0.263], ["Si", 0.75, 0.75, 0.263], ["Si", 0.125, 0.375, 0.2192], ["Si", 0.375, 0.125, 0.2192], ["Si", 0.125, 0.875, 0.2192], ["Si", 0.375, 0.625, 0.2192], ["Si", 0.625, 0.375, 0.2192], ["Si", 0.875, 0.125, 0.2192], ["Si", 0.625, 0.875, 0.2192], ["Si", 0.875, 0.625, 0.2192], ["Si", 0.0, 0.25, 0.1754], ["Si", 0.25, 0.0, 0.1754], ["Si", 0.0, 0.75, 0.1754], ["Si", 0.25, 0.5, 0.1754], ["Si", 0.5, 0.25, 0.1754], ["Si", 0.75, 0.0, 0.1754], ["Si", 0.5, 0.75, 0.1754], ["Si", 0.75, 0.5, 0.1754], ["Si", 0.125, 0.125, 0.1315], ["Si", 0.375, 0.375, 0.1315], ["Si", 0.125, 0.625, 0.1315], ["Si", 0.375, 0.875, 0.1315], ["Si", 0.625, 0.125, 0.1315], ["Si", 0.875, 0.375, 0.1315], ["Si", 0.625, 0.625, 0.1315], ["Si", 0.875, 0.875, 0.1315], ["Si", 0.0014, 0.0061, 0.087], ["Si", 0.2502, 0.254, 0.0865], ["Si", 0.0005, 0.5001, 0.0904], ["Si", 0.2517, 0.7537, 0.086], ["Si", 0.5095, 0.9951, 0.0887], ["Si", 0.7485, 0.2486, 0.0853], ["Si", 0.4934, 0.507, 0.0845], ["Si", 0.7485, 0.7485, 0.0887], ["Si", 0.1217, 0.3883, 0.0429], ["Si", 0.3932, 0.1301, 0.0484], ["Si", 0.1387, 0.894, 0.0438], ["Si", 0.3683, 0.6353, 0.0353], ["Si", 0.6256, 0.3838, 0.0426], ["Si", 0.8811, 0.127, 0.0394], ["Si", 0.6341, 0.873, 0.042], ["Si", 0.8821, 0.6282, 0.0483], ["Si", 0.977, 0.2866, 0.9981], ["Si", 0.2874, 0.007, 0.0013], ["Si", 0.005, 0.7636, 0.0088], ["Si", 0.1952, 0.5504, 0.9954], ["Si", 0.4883, 0.2684, 0.0004], ["Si", 0.7954, 0.9614, 0.9991], ["Si", 0.4811, 0.7892, 0.995], ["Si", 0.7758, 0.4934, 0.0037], ["N", 0.2096, 0.7149, 0.6917], ["Zr", 0.3709, 0.0834, 0.5952], ["Zr", 0.3035, 0.6001, 0.6024], ["O", 0.2994, 0.7847, 0.4782], ["Zr", 0.8893, 0.0782, 0.5946], ["Zr", 0.5868, 0.5873, 0.6761], ["O", 0.294, 0.775, 0.5772], ["N", 0.7564, 0.9924, 0.5464], ["O", 0.9658, 0.2295, 0.7514], ["Zr", 0.0854, 0.5686, 0.8085], ["Zr", 0.1751, 0.6412, 0.8979], ["O", 0.4506, 0.6899, 0.6404], ["O", 0.9011, 0.855, 0.9857], ["O", 0.6214, 0.1154, 0.4485], ["N", 0.6779, 0.2642, 0.8592], ["N", 0.2001, 0.1728, 0.786], ["O", 0.3184, 0.2873, 0.8919], ["O", 0.4418, 0.4533, 0.4849], ["O", 0.7283, 0.5723, 0.9625], ["Zr", 0.8157, 0.643, 0.744], ["Zr", 0.8684, 0.3462, 0.6345], ["O", 0.5427, 0.7655, 0.9461], ["Zr", 0.8209, 0.3431, 0.7364], ["Zr", 0.3463, 0.3749, 0.534], ["O", 0.9759, 0.7082, 0.7786], ["O", 0.4541, 0.4681, 0.6994], ["N", 0.2308, 0.5165, 0.5488], ["O", 0.5665, 0.4744, 0.8905], ["Zr", 0.5962, 0.3386, 0.5954], ["N", 0.2521, 0.9705, 0.6329], ["Zr", 0.6166, 0.1059, 0.6788], ["N", 0.2205, 0.2187, 0.6918], ["O", 0.2245, 0.5173, 0.8546], ["N", 0.0275, 0.6745, 0.8621], ["Zr", 0.3117, 0.5851, 0.7316], ["N", 0.7356, 0.9881, 0.6381], ["Zr", 0.0647, 0.583, 0.6697], ["O", 0.5636, 0.4874, 0.8003], ["O", 0.2483, 0.9509, 0.7177], ["O", 0.0985, 0.6705, 0.978], ["Zr", 0.612, 0.0984, 0.5211], ["O", 0.5086, 0.2416, 0.543], ["O", 0.2279, 0.4852, 0.6519], ["O", 0.7104, 0.9877, 0.7259], ["Zr", 0.0502, 0.5675, 0.549], ["N", 0.4502, 0.2456, 0.8169], ["O", 0.551, 0.0532, 0.8725], ["Zr", 0.3512, 0.8417, 0.6713], ["O", 0.5432, 0.2265, 0.9536], ["O", 0.2555, 0.2628, 0.4909], ["N", 0.9545, 0.4812, 0.4953], ["O", 0.1209, 0.628, 0.4557], ["O", 0.109, 0.663, 0.6117], ["O", 0.5314, 0.7363, 0.5467], ["N", 0.6151, 0.6137, 0.4583], ["Zr", 0.6154, 0.93, 0.9133], ["Zr", 0.1317, 0.1345, 0.5296], ["O", 0.8688, 0.3857, 0.9865], ["Zr", 0.5979, 0.1414, 0.8156], ["O", 0.1203, 0.5162, 0.7322], ["N", 0.4497, 0.9412, 0.7863], ["O", 0.6824, 0.4574, 0.5441], ["Zr", 0.1192, 0.8661, 0.5897], ["Zr", 0.1087, 0.8056, 0.7404], ["O", 0.2092, 0.4933, 0.9463], ["N", 0.0002, 0.9741, 0.7252], ["O", 0.7562, 0.244, 0.4891], ["Zr", 0.1397, 0.3203, 0.7424], ["Zr", 0.3458, 0.0817, 0.7542], ["O", 0.4955, 0.9482, 0.6886], ["O", 0.9755, 0.2187, 0.5464], ["Zr", 0.6678, 0.6329, 0.5247], ["O", 0.7732, 0.7448, 0.5657], ["Zr", 0.2702, 0.3285, 0.8266], ["N", 0.728, 0.7599, 0.7827], ["Zr", 0.5879, 0.8491, 0.7464], ["Zr", 0.5035, 0.3675, 0.7571], ["O", 0.926, 0.9346, 0.4647], ["Zr", 0.6587, 0.882, 0.5883], ["Zr", 0.7117, 0.4344, 0.8304], ["O", 0.4913, 0.9735, 0.4837], ["O", 0.2488, 0.1012, 0.9629], ["Zr", 0.3159, 0.3155, 0.6434], ["N", 0.3159, 0.4106, 0.7668], ["O", 0.7059, 0.7397, 0.6932], ["O", 0.3839, 0.9014, 0.9824], ["O", 0.6883, 0.2845, 0.7764], ["N", 0.2587, 0.2372, 0.584], ["N", 0.0192, 0.9893, 0.5532], ["N", 0.1099, 0.1102, 0.461], ["Zr", 0.6613, 0.6314, 0.9083], ["O", 0.8567, 0.4826, 0.7838], ["O", 0.7795, 0.5827, 0.8625], ["Zr", 0.8511, 0.898, 0.6846], ["O", 0.6717, 0.4695, 0.6357], ["O", 0.0294, 0.7517, 0.5405], ["O", 0.0914, 0.3813, 0.8073], ["O", 0.4644, 0.7112, 0.7258], ["N", 0.5124, 0.9841, 0.5668], ["O", 0.1583, 0.9264, 0.7965], ["Zr", 0.3036, 0.8333, 0.8184], ["Zr", 0.1122, 0.0573, 0.6724], ["N", 0.9892, 0.9361, 0.6368], ["N", 0.2373, 0.6923, 0.7822], ["O", 0.7409, 0.2497, 0.6868], ["O", 0.7775, 0.75, 0.4835], ["O", 0.9295, 0.4459, 0.6889], ["N", 0.7173, 0.8104, 0.8825], ["O", 0.267, 0.9983, 0.5435], ["O", 0.293, 0.7738, 0.8784], ["O", 0.6935, 0.5021, 0.7231], ["O", 0.9785, 0.1901, 0.6417], ["Zr", 0.8577, 0.7821, 0.8366], ["O", 0.7303, 0.0047, 0.9547], ["Zr", 0.3914, 0.855, 0.5277], ["Zr", 0.0217, 0.0597, 0.784], ["Zr", 0.2305, 0.2825, 0.948], ["O", 0.3609, 0.343, 0.9887], ["O", 0.4246, 0.4441, 0.5952], ["O", 0.5012, 0.1761, 0.7336], ["Zr", 0.8908, 0.8644, 0.5209], ["Zr", 0.853, 0.3572, 0.5336], ["N", 0.9418, 0.4554, 0.5885], ["Zr", 0.5241, 0.2935, 0.8932], ["N", 0.485, 0.208, 0.6367], ["N", 0.7601, 0.2462, 0.5898], ["O", 0.9111, 0.9581, 0.8217], ["O", 0.9514, 0.7231, 0.6972], ["O", 0.0477, 0.2598, 0.9529]]}, "definitions": "The barrier for holes is the channel's valence edge less the insulator's, and that for electrons is the insulator's conduction edge less the channel's. By our own rule, the glass's valence edge passes over one filled level for every 20 anions, which in oxides usually puts it 0.2 to 0.7 eV under the highest, and with nitrogen can put it further. Its conduction edge passes over up to as many empty levels that are spread over fewer than ten atoms.", "run_times": ["r²SCAN and HSE06 on the channel's crystal in our DFT code (8 atoms): 26 s on 16 vCPUs (Intel Xeon).", "melt, quench and vibrations of the glass with PET-MAD, 6 runs (104 atoms): 971 to 1,063 s each on 4 vCPUs (Intel Xeon).", "r²SCAN relaxation of the glass in our DFT code, 6 runs (104 atoms): 170 to 737 s each on 16 vCPUs (AMD EPYC, Intel Xeon).", "levels of the glass in our DFT code, once with HSE06 and twice with dielectric-dependent PBE0, 6 runs (104 atoms): 196 to 288 s each on 16 vCPUs (AMD EPYC).", "melt and quench of the insulator on the channel with PET-MAD, 10 runs (217 atoms): 793 to 1,263 s each on 16 vCPUs (AMD EPYC, Intel Xeon).", "r²SCAN relaxation of the stack in our DFT code, 10 runs (217 atoms): 101 to 197 s each on 16 vCPUs (AMD EPYC, Intel Xeon)."]}